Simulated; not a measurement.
{"formula": "Li2PtH6", "space_group": "Fm-3m", "property": "point defect", "of": {"defect": "Mg on Li's site"}, "method": {"name": "HSE06 supercell at one k-point, with the atoms held where r²SCAN left them after a search in PBEsol, and corrected for its size", "program": "VASP 6.6.1, with our DFT code for the band gap and the permittivities, and pydefect 0.10.1 for the correction"}, "notes": ["Charges from +1 to −1 were calculated, in a supercell of 72 atoms whose images lie 9.5 Å apart. There, at one mean-value k-point, away from Γ, VASP relaxed eleven defect structures with PBEsol, and then, with r²SCAN, the best at each charge that the defect held. A relaxation stops, often at its first step in the second functional, once it is predicted to gain under 4 meV more in the first or 8 meV in the second, and that gain is counted. One that runs out of steps may have up to 50 meV left. The size correction (after Kumagai and Oba) uses a static permittivity of 12.3.", "Only the nearest neighbours are listed, so longer bonds may be left out.", "A shallow level's depth isn't the hybrid's own, since the model takes its mass and permittivity from the study in r²SCAN. In such a compound of Pt, HSE06's gap may be too wide as well as too narrow, and the levels' depths err with it.", "The remaining notes are on the crystal's structure and ground state.", "The gap in r²SCAN is typically 20 to 30% too narrow, by our tests."], "structure": {"cell": {"a": 6.692}, "sites": [["Li", "8c", 0.25, 0.25, 0.25], ["Pt", "4a", 0, 0, 0], ["H", "24e", 0.2436, 0, 0]], "relaxed_in": "r²SCAN", "starting_structure": "a calculated one from the Materials Project"}, "values": {"host_band_gap_eV": 3.9, "stable_charges": [1, 0], "transition_levels": [{"charges": "+1/0", "above_valence_band_eV": 3.86, "below_conduction_band_eV": 0.03, "kind": "shallow donor"}]}, "ground_state": {"method": "r²SCAN", "program": "our DFT code", "energy_above_hull_meV_per_atom": 0, "magnetic_order": "none"}, "notes_on_the_results": {"notes": ["VASP then ran HSE06 on two of the defect's structures and on the perfect cell, with the atoms held. Those are the states that were stable in r²SCAN or might become so, and the hybrid hasn't tested any other charge. The valence-band top is the perfect cell's highest level, moved by r²SCAN's step from its k-point to the true top, and the gap of 3.9 eV is HSE06's by our DFT code. These values leave out spin–orbit coupling, which narrows the ground state's gap by 0.06 eV.", "As the Fermi level rises through the gap, the defect's charge goes from +1 to 0. (+1/0) is shallow: no deeper state of its electron was found, and a hydrogen-like model with a calculated band mass of 0.38 free-electron masses binds it by roughly 0.034 eV. No negative state was found to be stable in the gap.", "Counting from the valence-band top, the study from r²SCAN's energies, in the same gap, has (+1/0) shallow, about 0.034 eV from the conduction-band bottom by a hydrogen-like model.", "At a charge of +1, it has 12 H at 2.33 to 2.41 Å and 1 Pt at 2.84 Å, where Li had 12 H at 2.37 Å and 1 Pt at 2.90 Å.", "This method can miss carriers that trap themselves on low-spin Co in its oxides, so it may miss one on Pt here, and a shallow level may in truth be deep. At a charge of −1 the extra electrons spread widely from each of the search's usual starting structures that settled in PBEsol, whose conduction band lies too low. So four distorted starting structures were relaxed again at a k-point where that band lies 0.79 eV higher. The lowest structure that kept those electrons localised wasn't the best at that charge back at the usual k-point. A DX centre isn't ruled out."], "on_the_method": {"known_error": "Twenty donors' levels were 0.13 eV from measured ones on average, but the eight deeper than 0.1 eV were 0.3 off and the worst 1.2."}}, "run_times": {"this_property": ["Our DFT code, HSE06 single point with band energies (9 atoms, 4×4×4 k-mesh, bands at 2 k-points): 4 s on 16 vCPUs (Intel Xeon).", "Our DFT code, r²SCAN single point with band energies (9 atoms, 6×6×6 k-mesh, bands at 4 k-points): 3 s on 4 vCPUs (AMD EPYC).", "Our DFT code, r²SCAN DFPT Γ-point phonons, permittivity and Born charges with their ground state (9 atoms, 5×5×5 k-mesh, 6×6×6 k-mesh for the field's response in a reduced basis, 10×10×10 k-mesh for the sum of the electric susceptibility): 71 s on 4 vCPUs (Intel Xeon).", "pydefect, finite-size charge corrections, 12 runs: 2 to 3 s each on 4 vCPUs (AMD EPYC), summing to 32 s.", "Its runs, timed or not, include those on the perfect crystal, and the semilocal search for the defect's structures."]}}